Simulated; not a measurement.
{"property": "binding energies and charge levels of a defect pair", "host": "zinc-blende ZnTe", "formula": "ZnTe", "space_group": "F-43m", "defect": "P on a site of Te next to a vacancy of Te", "symbol": "P_Te–v_Te", "method": "The defects' values and the gaps are calculated by DFT, and not measured. The main ones are the hybrid HSE06's, with r²SCAN's beside them where those were obtained. The program is the DFT code (and for some runs version 0.2.0), a plane-wave PAW code, at 420 eV, with one mean-value k-point in each supercell. In every functional the cell is held at r²SCAN's lattice, and the host's sites and the distances between them are r²SCAN's. At each charge r²SCAN relaxed many starts in the small cell (sites, bonds made or broken, spins and random moves), and the best of those in the main cell. HSE06 then relaxed the best few at the charges that might be stable, with further starts where a carrier might settle on one atom. Charged cells have Kumagai and Oba's correction (Phys. Rev. B 89, 195205), by our own code, with the static permittivity. Band edges are the perfect crystal's in the same functional, a hybrid's from a coarse mesh plus r²SCAN's change to a fine one, and they aren't shifted to the measured gap. As a check of the size, r²SCAN's lowest structures were relaxed again in the large cell. There is no spin–orbit coupling, dispersion term or vibrational energy. Each run's spin is collinear and fixed. Open shells with no net spin were tried only on dangling bonds in a covalent crystal, or where some moments had turned over by themselves. Holes on separate anions were mostly tried only with parallel spins, so their net spin is undecided.", "known_error": "Against 60 measured levels of pairs, most of them in Si and none a deep one in an oxide, this method's HSE06 missed by 0.09 eV on average and by at most 0.42, so close levels or spins may be in the wrong order, and 14 of the 60 came out metastable or at or beyond a band's edge. Against 18 measured binding energies HSE06 missed by 0.21 eV on average and by at most 0.74, nearly always binding too strongly. Other functionals' values weren't checked against measurements. Levels in wide-gap oxides and nitrides are probably less sure, since they move with the share of exact exchange. The large cell moved about 95% of r²SCAN's levels and bindings by 0.09 eV or less, though it tends to move a layered host's further. Searching 61 defects again, with three times the random moves, found a lower state in HSE06 for 5 of them, by 0.2 to 0.5 eV, and at 7 of 183 stable charges.", "definitions": "The two parts are nearest neighbours of their kinds of site, and an interstitial lies beside its partner or on an atom beside it. A binding energy is the separate parts' energy less the pair's, so it's positive where they attract. At a fixed charge the parts share it in the cheapest way that their counted states allow, which may leave a hole (h⁺) or an electron (e⁻) to the crystal. At a given Fermi level each has its own stable charge, and electrons come and go at that level. A neutral defect is the lowest of its neutral state and its charged ones with their carriers given to the crystal, at the band's edge or self-trapped. Each charge has the lowest sites, shape and spin that were found for it, so a level may join states on unlike sites. Levels are thermodynamic. Stable charges, structures and unlabelled values are HSE06's. A level at or just beyond an edge is of a localised state, and may lie inside the real gap, above all where HSE06's is too narrow. Another functional's values are for the same charges, from its own valence band, and may lie outside its own gap. They're left out where no such state was obtained in it, or its lowest isn't counted. A state isn't counted if a carrier has over 30% of its weight spread on the far half of the atoms, so shallow, hydrogen-like levels are missing, and such a donor or acceptor shows as charged across the gap. Nor is one in which the host breaks down at an extreme charge, by joining its anions with more holes than the parts bring or by further atoms leaving their sites, though most that have a milder charge's shape do count, as do most pairs with v_O at +2. Such states weren't searched in full. A state's energy is its cell's less the perfect cell's, with its electrons exchanged at the valence band's top and no reservoir for its atoms. Its nearest atoms are in Å from its middle. An atom's moment is the spin in its share of the cell, which can be a neighbour's dangling bond's. A small v is a vacancy.", "notes_with_values_in_HSE06_unless_they_name_another_method": ["Some of these results are doubtful; see the notes after them."], "band_gap_eV": {"HSE06": 2.24, "r2SCAN": 1.79}, "binding_energies": {"at_fixed_charge": [{"reaction": "P_Te(-1) + v_Te(+2) → P_Te–v_Te(+1)", "binding_eV": {"HSE06": 0.69, "r2SCAN": 0.67, "r2SCAN_in_the_large_cell": 0.66}}, {"reaction": "P_Te(-1) + v_Te(0) → P_Te–v_Te(-1)", "binding_eV": {"HSE06": 0.22, "r2SCAN": 0.22, "r2SCAN_in_the_large_cell": 0.22}}], "by_fermi_level_in_HSE06": [{"fermi_level": "the valence band's top", "reaction": "P_Te(-1) + v_Te(+2) → P_Te–v_Te(+1)", "binding_eV": {"HSE06": 0.69}}, {"fermi_level": "mid-gap", "reaction": "P_Te(-1) + v_Te(0) → P_Te–v_Te(+1) + 2 e⁻", "binding_eV": {"HSE06": 0.59}}, {"fermi_level": "the conduction band's bottom", "reaction": "P_Te(-1) + v_Te(0) → P_Te–v_Te(-1)", "doubt": "Undecided, since in HSE06 it would move by -0.8 eV with the rearranged states that aren't counted.", "binding_eV": {"HSE06": 0.22}}], "between_neutral_defects_in_HSE06": {"binding_eV": {"HSE06": 1.02}, "with_their_carriers_in_the_crystal": ["P_Te(-1)"]}}, "stable_charges_in_HSE06": [1, -1], "charge_transition_levels": [{"transition": "(+1/-1)", "above_valence_band_eV": {"HSE06": 1.3, "r2SCAN": 0.99, "r2SCAN_in_the_large_cell": 0.99}, "below_conduction_band_in_HSE06_eV": 0.93}], "levels_of_metastable_charges_between": [{"transition": "(+1/0)", "above_valence_band_eV": {"HSE06": 1.8, "r2SCAN": 1.47}, "below_conduction_band_in_HSE06_eV": 0.43}, {"transition": "(0/-1)", "above_valence_band_eV": {"HSE06": 0.8, "r2SCAN": 0.52}, "below_conduction_band_in_HSE06_eV": 1.43}], "parts_alone": {"P_Te": {"stable_charges_in_HSE06": [-1], "charge_transition_levels": []}, "v_Te": {"stable_charges_in_HSE06": [2, 0], "charge_transition_levels": [{"transition": "(+2/0)", "above_valence_band_eV": {"HSE06": 1.07, "r2SCAN": 0.77, "r2SCAN_in_the_large_cell": 0.77}, "below_conduction_band_in_HSE06_eV": 1.17}], "levels_of_metastable_charges_between": [{"transition": "(+2/+1)", "above_valence_band_eV": {"HSE06": 1.56, "r2SCAN": 1.24, "r2SCAN_in_the_large_cell": 1.24}, "below_conduction_band_in_HSE06_eV": 0.67}, {"transition": "(+1/0)", "above_valence_band_eV": {"HSE06": 0.57, "r2SCAN": 0.29, "r2SCAN_in_the_large_cell": 0.29}, "below_conduction_band_in_HSE06_eV": 1.67}]}}, "states": [{"method": "HSE06", "charge": 3, "stable_for_fermi_levels_eV": null, "net_spin_μB": 0, "structure": "One P lies between the sites, with 3 Zn at 2.31 to 2.42 Å and 1 Te at 2.56 Å. A 4-fold site of Te is empty, 1.12 Å from the P. A 4-fold site of Te is empty, 4.88 Å from the P. The two empty sites are 4.32 Å apart. Of the host's other atoms, these have drawn apart: Zn–Te from 2.65 to 3.85 Å.", "energy_eV": {"HSE06": 13216.002}, "of_which_Kumagai_Oba_correction_eV": 0.526}, {"method": "HSE06", "charge": 1, "stable_for_fermi_levels_eV": [0.0, 1.3], "net_spin_μB": 0, "structure": "One P lies on a 4-fold site of Te, with 4 Zn at 2.28 to 2.35 Å. A 4-fold site of Te is empty, 4.39 Å from the P.", "energy_eV": {"HSE06": 13214.836}, "of_which_Kumagai_Oba_correction_eV": -0.007, "nearest_atoms": ["P 1.55 -1.55 -0.01", "Zn 0.48 -0.48 1.68", "Zn 2.92 -0.17 -1.29", "Zn 0.17 -2.92 -1.30", "Zn 2.90 -2.90 1.35", "Zn -3.42 -0.35 -1.89", "Zn 0.35 3.42 -1.89", "Zn -3.45 3.45 1.91"]}, {"method": "HSE06", "charge": 0, "stable_for_fermi_levels_eV": null, "net_spin_μB": 1, "structure": "One P lies on a 4-fold site of Te, with 4 Zn at 2.28 to 2.35 Å. A 4-fold site of Te is empty, 4.37 Å from the P. Its largest moments, in μB, are 0.53 on Zn.", "energy_eV": {"HSE06": 13216.638}, "of_which_Kumagai_Oba_correction_eV": 0}, {"method": "HSE06", "charge": -1, "stable_for_fermi_levels_eV": [1.3, 2.24], "net_spin_μB": 0, "structure": "One P lies on a 4-fold site of Te, with 4 Zn at 2.28 to 2.34 Å. One Zn lies between the sites, with 1 Zn at 2.54 Å and 3 Te at 2.81 to 3.23 Å. A 4-fold site of Zn is empty, 6.72 Å from the P and 1.10 Å from the Zn. A 4-fold site of Te is empty, 4.38 Å from the P and 1.77 Å from the Zn. The two empty sites are 2.65 Å apart. Those two atoms are 5.99 Å apart.", "energy_eV": {"HSE06": 13217.44}, "of_which_Kumagai_Oba_correction_eV": 0.197, "nearest_atoms": ["P 3.06 -2.89 -0.58", "Zn -1.46 0.96 0.18", "Zn -1.41 -0.84 -1.61", "Zn 1.95 -1.79 1.07", "Zn 4.42 -1.51 -1.87", "Zn 1.62 -4.16 -1.91", "Te -0.14 3.04 2.27", "Zn 4.41 -4.25 0.78", "Te -3.03 0.21 2.39", "Te -3.04 3.17 -0.55", "Zn 1.78 2.02 -2.39"], "next_state_found": {"method": "HSE06", "higher_by_eV": {"HSE06": 0.17}, "net_spin_μB": 0, "structure": "One P lies on a 4-fold site of Te, with 4 Zn at 2.28 to 2.34 Å. A 4-fold site of Te is empty, 4.40 Å from the P."}}], "search": {"charges_tried": [-3, -2, -1, 0, 1, 2, 3, 4, 5], "r2SCAN_relaxations_in_the_small_cell": 404, "r2SCAN_relaxations_in_the_main_cell": 43, "HSE06_relaxations": 8}, "host_crystal": {"lattice": "relaxed in r²SCAN", "primitive_cell_Å": ["3.0569 -3.0569 0.0000", "-3.0569 0.0000 -3.0569", "3.0569 3.0569 0.0000"], "atoms_Å": ["Zn 0.0000 0.0000 0.0000", "Te 1.5284 -1.5284 -1.5284"], "static_permittivity_in_r2SCAN_xx_yy_zz": [10.5, 10.5, 10.5], "supercells": {"small": {"atoms": 64, "nearest_image_Å": 12.2}, "main": {"atoms": 216, "nearest_image_Å": 18.3, "matrix": [[-3, -6, -3], [-3, 0, 3], [-3, 0, -3]], "k_point": [0.23, -0.23, -0.25]}, "large": {"atoms": 384, "nearest_image_Å": 24.5}}}, "notes_on_the_results": {"notes_with_values_in_HSE06_unless_they_name_another_method": ["P_Te–v_Te(-1) has more of the host's atoms off their sites than at +1, so its further carriers may be held by the rearranged host as much as by the defect.", "In r²SCAN, at some Fermi levels, the atoms of P_Te–v_Te are lower as another defect of charge -3, which isn't counted. There: One Zn lies between the sites, with 2 Zn at 2.48 to 2.68 Å and 2 Te at 2.61 to 2.73 Å. One Zn lies 0.41 Å from a 4-fold site of Te, with 3 Zn at 2.33 to 2.60 Å. One P lies on a 4-fold site of Te, with 4 Zn at 2.30 to 2.34 Å. A 4-fold site of Zn is empty, 4.18 Å from the Zn, 2.90 Å from the Zn and 5.16 Å from the P. A 4-fold site of Zn is empty, 1.28 Å from the Zn, 2.89 Å from the Zn and 5.14 Å from the P. The two empty sites are 4.32 Å apart.", "P_Te–v_Te(-3) has a state in which atoms of the host have left their sites, which isn't counted, whether the host or a guest holds the further electrons. It would lie under the more positive charges for a Fermi level above 2.08 eV.", "No state of P_Te–v_Te(-2) was found, as each relaxation that ended had changed it into other defects or distorted the whole cell.", "For P_Te(0), 1 of 5 relaxations in HSE06 gave no result, so a lower state may be missing.", "In r²SCAN, at some Fermi levels, the atoms of v_Te are lower as another defect of charge -2, which isn't counted. There: One Zn lies 0.38 Å from a 4-fold site of Te, with 3 Zn at 2.34 to 2.59 Å. One Zn lies between the sites, with 2 Zn at 2.54 to 2.64 Å and 2 Te at 2.64 to 2.71 Å. A 4-fold site of Zn is empty, 2.92 Å from the Zn and 1.24 Å from the Zn. A 4-fold site of Zn is empty, 2.65 Å from the Zn and 4.14 Å from the Zn. The two empty sites are 4.32 Å apart. Those two atoms are 2.54 Å apart.", "v_Te(-2) has a state in which atoms of the host have left their sites to take the further electrons, which isn't counted. It would lie under the more positive charges for a Fermi level above 1.69 eV.", "v_Te(-1) has a state in which atoms of the host have left their sites to take the further electrons, which isn't counted. It would lie under the more positive charges for a Fermi level above 1.90 eV."]}, "run_times": ["search of many r²SCAN relaxations, four at a time, in the small cell, 14 runs (63 to 64 atoms): 1,057 to 3,174 s each on 16 vCPUs (AMD EPYC).", "r²SCAN relaxation, in the main cell, 45 runs: 6 to 42 s each on one H100.", "HSE06 band edges, in the primitive cell (2 atoms): 12 s on 32 vCPUs (AMD EPYC).", "r²SCAN band edges, in the primitive cell, 2 runs (2 atoms): 6 to 27 s each on 32 vCPUs (AMD EPYC).", "HSE06 relaxation, in the main cell, 9 runs: 19 to 68 s each on one H100.", "r²SCAN relaxation, in the large cell, 3 runs: 12 to 25 s each on one H100."]}